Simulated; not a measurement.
{"formula": "ZrS", "space_group": "P4/nmm", "property": "electron–phonon coupling and superconductivity", "method": {"name": "An attempt at harmonic phonons and their coupling to the electrons by linear response in r²SCAN, without spin–orbit coupling", "program": "dft", "known_error": "In our tests, several metals that have been made had an imaginary phonon in PBEsol, and of the 48 that didn't, three had one in r²SCAN."}, "values": {"electron_phonon_coupling_lambda": null, "superconducting_temperature_K": null}, "structure": {"origin_choice": 2, "cell": {"a": 3.602, "c": 5.552}, "sites": [["Zr", "2c", 0.25, 0.25, 0.1861], ["S", "2c", 0.25, 0.25, 0.7036]], "relaxed_in": "r²SCAN", "starting_structure": "a calculated one from the Materials Project"}, "ground_state": {"method": "r²SCAN", "program": "dft", "energy_above_hull_meV_per_atom": 197, "magnetic_order": "none"}, "notes_on_the_results": {"notes": ["No value is given. In r²SCAN it has an imaginary harmonic phonon, of 2.4i meV at Γ, but the energy's curvature along that mode is only −0.096 eV/Å². That is small enough to be an error of the meshes or the functional. Over the two modes of that frequency, Zr has 63% of the atoms' mean square displacement and S 37%. That displacement is 100% in the plane of a and b. Of the mean square motion between Zr and its nearest neighbours (S), 2% is along the bonds and the rest across them. There were 2 runs, in which the phonons' mesh, the k-points and the Fermi surface's mesh stood for supercells of the following widths. At 11, 33 and 89 Å, a calculated phonon was imaginary, at 0.6i meV. At 11, 44 and 89 Å, a calculated phonon was imaginary, at 2.4i meV.", "The remaining notes are on the crystal's structure and ground state.", "The crystal lies 197 meV per atom above another structure of this formula, one built by analogy with a form of HfS, in space group P-6m2."]}, "run_times": {"this_property": ["r²SCAN single point (4 atoms, 128 k-points): 3 s on 4 vCPUs (Intel Xeon 6975P-C).", "r²SCAN relaxation, 2 runs (4 atoms): 8 s (500 k-points, 5 steps) and 16 s (2,904 k-points, 6 steps) on 4 vCPUs.", "r²SCAN DFPT electron–phonon coupling with its ground state, Boltzmann resistivity and Eliashberg equations, stopped early after an imaginary phonon, 2 runs (4 atoms, 18-point q-mesh): 4.2 min (486 k-points) and 8.3 min (1,152 k-points) on 16 vCPUs (AMD EPYC).", "Together these used 3.4 vCPU-hours."]}}